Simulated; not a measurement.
{"material": "amorphous SiO₂/largely crystalline HfO₂ with an oxide layer of 75% Tl and 25% Sc", "family": "dipole layers between amorphous silica and largely crystalline hafnia", "design": {"dopant": "Sc", "codopant": "Tl", "share": 75}, "added_cations_1e14_per_cm2": {"Sc": 1.81, "Tl": 5.44}, "method": "Learned potentials made this structure. NEP89 quenched the two films, and PET-MAD relaxed them, and then, with every mass set to 25 u, melted the middle of the stack at 5000 K, held it at 3200 K for 4.5 ps, cooled it to 1400 K in 9 ps and then to 100 K, and relaxed it. r²SCAN at 500 eV (PAW, Γ point, dipole correction) then relaxed it for up to 12 steps, towards 0.12 eV/Å. Atoms tagged 0 stayed where the potentials put them, and those tagged 2 moved as one body. The undoped stacks' and crystalline oxides' values were calculated beforehand in the DFT code, with the same PAW files. A threshold shift is the vacuum step of a blank, which is the same stack with a layer of HfO₂, less this stack's.", "check_against_measurements": "This method missed its check: for six elements, differences between mean shifts were 0.32 V off, where 0.25 was allowed and predicting no change gives 0.44. That supports a large change's direction, and not its size. The other quantities are unchecked. Measured with Sc alone, in other stacks: −0.05 V for a whole film of its oxide, with fixed charge taken out (Adachi et al., ECS Transactions 11(4), 157, 2007). No measured shift was compared for Tl.", "limits": "There is no silicon channel, gate metal or fixed charge, and the layer was put at the interface by hand. The potentials have no explicit long-range electrostatics. PET-MAD's energies favour large dipoles more than r²SCAN's do, so it probably exaggerates differences between layers. The slab's free faces can set its gap. The melt's height is fixed by an assumed volume for each oxide, which the added thickness mostly repeats.", "note": "This is one small glass. Its step scatters from glass to glass by 0.6 to 1.2 V, depending on the layer, so only the mean of many is a prediction. A state's shares are as the DFT code divides it among the atoms, and another division would give other shares.", "zero_of_the_shifts": "The blank only adds HfO₂ to HfO₂, which should shift nothing, yet its vacuum step lies 0.26 ± 0.05 V from that of the stack with no layer, for an unknown cause. So the zero of these shifts is unsure by about that much, and those from the blank were mostly more negative than the measured ones.", "threshold_shift_of_all_cells_V": {"mean": -1.043, "standard_error": 0.072, "cells": 125, "mean_from_the_stack_with_no_layer": -0.776}, "r2SCAN": {"vacuum_step_hafnia_less_silica_eV": -0.609, "slab_gap_eV": 3.691, "highest_filled_state_shares": {"O": 0.54, "Si": 0.0, "Hf": 0.04, "Tl": 0.42, "Sc": 0.0}, "lowest_empty_state_shares": {"O": 0.26, "Si": 0.0, "Hf": 0.03, "Tl": 0.68, "Sc": 0.02}, "threshold_shift_V": -0.165, "largest_force_left_eV_per_angstrom": 0.06, "dopants": {"Sc": {"effective_coordination_number": 4.37, "oxygen_bond_angstrom": 2.02, "share_of_its_oxygens_on_Si": 0.38, "share_of_its_oxygens_on_Hf": 0.62}, "Tl": {"effective_coordination_number": 2.62, "oxygen_bond_angstrom": 2.519, "share_of_its_oxygens_on_Si": 0.19, "share_of_its_oxygens_on_Hf": 0.81}}, "Si_O_Si_bridges": 46, "oxygens_on_one_Si": 4, "O_O_bonds": 0}, "structure_from_the_learned_potentials": {"cell_angstrom": [10.5, 10.5, 29.0], "elements": "O O O O O O Si O O O O Si O Si O O O O O O Si Si O O O Si O O Si Si O O Si O O O Si Si O O O Si O Si O Si O O O O O Si Si Si O O Si Si O Si O Si O Si O O O Si O O O Si O O O Hf O O O Hf Hf Hf O O O Hf Hf O O O O O O O O O O O Hf O O Hf O Hf O Hf O O Hf Hf O O Hf O O Hf Hf Hf O O O O O Hf Hf Hf O O O O O O Hf O O O Hf Hf O O Hf Hf O O O Tl Tl O Sc O O Tl Tl Sc O O Tl Tl", "tags": "10001101011011010100010001101011110100110100101110011000110110110010001012112222121121221212222111111221211221212112211222212111121221121112221211111111111111", "positions_angstrom": [[0.111, 5.505, 12.336], [0.661, 9.747, 8.136], [6.392, 0.08, 5.872], [7.056, 6.276, 7.761], [0.454, 1.744, 16.111], [6.566, 4.488, 9.636], [3.548, 4.322, 8.383], [9.119, 1.189, 11.703], [1.014, 5.761, 5.513], [1.656, 9.554, 14.918], [3.397, 9.039, 12.849], [2.032, 4.522, 5.812], [3.93, 7.001, 11.464], [6.396, 9.431, 9.951], [0.21, 8.219, 6.018], [8.564, 2.156, 9.42], [8.786, 9.761, 6.861], [3.647, 5.434, 9.512], [6.623, 9.384, 8.286], [3.448, 2.837, 9.03], [7.683, 5.137, 8.692], [3.612, 8.594, 11.271], [4.848, 4.446, 7.414], [6.923, 8.059, 5.936], [3.56, 4.6, 5.161], [10.32, 6.084, 9.441], [4.983, 4.505, 11.661], [0.083, 6.417, 7.925], [1.647, 10.059, 9.424], [8.781, 2.547, 7.886], [7.138, 8.204, 10.746], [2.508, 4.737, 11.8], [2.236, 8.44, 13.877], [2.272, 8.881, 10.375], [0.452, 0.403, 5.758], [0.564, 2.929, 11.646], [10.4, 6.648, 6.315], [6.131, 1.59, 6.439], [0.701, 4.794, 9.873], [9.041, 7.597, 12.454], [1.228, 3.154, 5.363], [0.964, 4.442, 11.434], [7.602, 1.926, 6.998], [0.953, 1.858, 6.324], [0.194, 7.297, 10.433], [5.069, 4.354, 5.807], [8.758, 5.79, 9.705], [4.857, 9.296, 10.496], [7.156, 2.935, 11.578], [2.431, 1.623, 6.934], [10.278, 2.245, 7.379], [0.237, 1.329, 11.642], [7.883, 1.661, 10.795], [3.51, 1.493, 8.126], [5.62, 2.829, 5.487], [5.017, 1.381, 7.592], [7.444, 7.386, 12.154], [6.551, 4.43, 11.258], [8.871, 6.285, 5.828], [3.778, 5.446, 11.111], [0.81, 0.638, 10.29], [7.275, 6.494, 6.17], [7.201, 5.746, 11.953], [0.007, 7.131, 12.039], [2.263, 4.556, 7.424], [8.531, 4.134, 7.754], [6.896, 0.41, 10.485], [10.399, 9.663, 6.691], [6.222, 5.468, 5.415], [3.064, 0.186, 8.935], [2.442, 7.298, 15.01], [7.186, 9.444, 6.751], [8.796, 10.387, 14.135], [3.992, 10.238, 23.827], [9.905, 7.476, 15.213], [0.822, 8.115, 16.42], [9.229, 2.592, 21.826], [7.489, 7.798, 23.782], [7.494, 10.241, 23.83], [5.74, 3.839, 23.41], [5.761, 2.231, 19.64], [7.491, 1.181, 22.305], [0.527, 1.656, 19.972], [7.192, 3.58, 19.282], [3.99, 2.545, 23.777], [0.42, 0.592, 17.958], [3.995, 6.426, 22.304], [9.242, 0.062, 22.016], [1.971, 4.453, 19.202], [3.989, 4.989, 23.835], [2.237, 6.848, 17.996], [2.235, 2.585, 21.824], [0.495, 4.985, 23.839], [9.237, 7.839, 21.824], [5.744, 0.062, 22.012], [9.065, 1.615, 17.992], [1.605, 9.38, 18.255], [9.652, 4.44, 19.24], [2.468, 2.568, 19.708], [7.557, 6.668, 20.196], [2.409, 3.256, 14.437], [5.744, 9.091, 23.402], [5.737, 2.589, 21.822], [3.775, 5.326, 18.404], [7.49, 4.99, 23.839], [8.97, 2.678, 19.704], [6.021, 1.1, 18.022], [0.485, 2.543, 23.78], [9.239, 3.84, 23.414], [5.731, 7.633, 19.663], [5.743, 5.31, 22.02], [3.955, 1.291, 20.231], [7.492, 6.429, 22.31], [3.872, 6.568, 20.198], [0.947, 0.752, 12.929], [2.245, 9.088, 23.402], [0.495, 6.423, 22.307], [9.119, 7.977, 19.658], [4.337, 3.651, 19.345], [2.251, 7.834, 21.818], [7.484, 2.547, 23.782], [3.999, 7.796, 23.775], [9.243, 5.313, 22.027], [2.435, 8.112, 19.618], [3.991, 1.176, 22.302], [1.857, 3.254, 16.245], [0.509, 6.97, 20.166], [7.194, 8.885, 19.108], [2.21, 1.812, 17.872], [0.5, 7.794, 23.774], [7.517, 1.199, 20.222], [2.243, 5.307, 22.017], [9.242, 9.092, 23.407], [10.19, 9.794, 16.523], [9.875, 7.249, 17.894], [0.493, 10.234, 23.833], [0.474, 5.58, 18.455], [7.72, 0.013, 18.07], [3.528, 4.346, 16.738], [2.24, 0.059, 22.013], [0.49, 1.175, 22.307], [2.241, 3.839, 23.41], [9.544, 9.836, 19.121], [5.744, 7.838, 21.818], [7.292, 9.657, 16.344], [6.827, 1.089, 14.623], [3.364, 1.841, 12.869], [5.458, 6.401, 18.113], [8.271, 8.674, 14.864], [0.613, 4.787, 16.604], [6.837, 7.946, 13.52], [9.417, 5.044, 14.78], [4.133, 5.386, 14.596], [0.106, 0.383, 14.73], [1.119, 7.957, 12.793], [4.212, 8.951, 19.297], [4.233, 10.116, 17.036], [7.471, 5.125, 17.518]]}, "structure_after_r2SCAN": {"cell_angstrom": [10.5, 10.5, 29.0], "elements": "O O O O O O Si O O O O Si O Si O O O O O O Si Si O O O Si O O Si Si O O Si O O O Si Si O O O Si O Si O Si O O O O O Si Si Si O O Si Si O Si O Si O Si O O O Si O O O Si O O O Hf O O O Hf Hf Hf O O O Hf Hf O O O O O O O O O O O Hf O O Hf O Hf O Hf O O Hf Hf O O Hf O O Hf Hf Hf O O O O O Hf Hf Hf O O O O O O Hf O O O Hf Hf O O Hf Hf O O O Tl Tl O Sc O O Tl Tl Sc O O Tl Tl", "tags": "10001101011011010100010001101011110100110100101110011000110110110010001012112222121121221212222111111221211221212112211222212111121221121112221211111111111111", "positions_angstrom": [[0.085, 5.401, 12.324], [0.661, 9.747, 8.136], [6.392, 0.08, 5.872], [7.056, 6.276, 7.761], [0.288, 1.506, 16.127], [6.564, 4.454, 9.608], [3.548, 4.322, 8.383], [9.095, 1.111, 11.693], [1.014, 5.761, 5.513], [1.608, 9.367, 14.946], [3.368, 8.953, 12.873], [2.032, 4.522, 5.812], [3.895, 6.938, 11.49], [6.386, 9.386, 9.952], [0.21, 8.219, 6.018], [8.565, 2.114, 9.41], [8.786, 9.761, 6.861], [3.631, 5.435, 9.508], [6.623, 9.384, 8.286], [3.448, 2.837, 9.03], [7.683, 5.137, 8.692], [3.599, 8.534, 11.288], [4.848, 4.446, 7.414], [6.923, 8.059, 5.936], [3.56, 4.6, 5.161], [10.33, 6.022, 9.432], [4.965, 4.44, 11.62], [0.083, 6.417, 7.925], [1.657, 10.034, 9.424], [8.781, 2.547, 7.886], [7.134, 8.15, 10.723], [2.483, 4.65, 11.761], [2.224, 8.295, 13.893], [2.278, 8.85, 10.37], [0.452, 0.403, 5.758], [0.548, 2.838, 11.661], [10.4, 6.648, 6.315], [6.131, 1.59, 6.439], [0.652, 4.687, 9.847], [9.037, 7.522, 12.397], [1.228, 3.154, 5.363], [0.936, 4.347, 11.412], [7.602, 1.926, 6.998], [0.953, 1.858, 6.324], [0.259, 7.2, 10.439], [5.069, 4.354, 5.807], [8.758, 5.79, 9.699], [4.848, 9.226, 10.503], [7.15, 2.885, 11.548], [2.431, 1.623, 6.934], [10.278, 2.245, 7.379], [0.212, 1.242, 11.654], [7.872, 1.607, 10.78], [3.51, 1.493, 8.126], [5.62, 2.829, 5.487], [5.017, 1.381, 7.592], [7.44, 7.316, 12.125], [6.536, 4.372, 11.23], [8.871, 6.285, 5.828], [3.755, 5.39, 11.11], [0.805, 0.592, 10.292], [7.275, 6.494, 6.17], [7.195, 5.681, 11.915], [0.002, 7.026, 12.035], [2.263, 4.556, 7.424], [8.531, 4.134, 7.754], [6.871, 0.366, 10.48], [10.399, 9.663, 6.691], [6.222, 5.468, 5.415], [3.064, 0.186, 8.935], [2.409, 7.106, 14.984], [7.186, 9.444, 6.751], [8.738, 10.179, 14.109], [3.832, 9.932, 23.808], [9.849, 7.207, 15.161], [0.738, 7.845, 16.396], [9.069, 2.286, 21.806], [7.328, 7.492, 23.762], [7.334, 9.935, 23.811], [5.58, 3.533, 23.39], [5.592, 1.961, 19.64], [7.331, 0.875, 22.286], [0.367, 1.349, 19.955], [7.039, 3.289, 19.281], [3.83, 2.239, 23.758], [0.258, 0.3, 17.942], [3.835, 6.119, 22.285], [9.082, -0.245, 21.997], [1.802, 4.143, 19.136], [3.829, 4.682, 23.816], [2.093, 6.566, 17.967], [2.075, 2.279, 21.805], [0.335, 4.679, 23.82], [9.076, 7.533, 21.805], [5.584, -0.244, 21.993], [8.901, 1.321, 17.981], [1.442, 9.094, 18.277], [9.503, 4.135, 19.188], [2.308, 2.273, 19.694], [7.404, 6.363, 20.17], [2.241, 2.978, 14.436], [5.584, 8.784, 23.383], [5.577, 2.283, 21.802], [3.621, 5.032, 18.386], [7.33, 4.684, 23.82], [8.816, 2.385, 19.692], [5.835, 0.84, 18.017], [0.325, 2.237, 23.761], [9.078, 3.534, 23.395], [5.579, 7.316, 19.642], [5.583, 5.004, 22.001], [3.792, 0.997, 20.212], [7.331, 6.122, 22.29], [3.715, 6.258, 20.179], [0.906, 0.621, 12.929], [2.085, 8.781, 23.383], [0.335, 6.116, 22.288], [8.963, 7.677, 19.626], [4.164, 3.371, 19.355], [2.091, 7.528, 21.798], [7.324, 2.241, 23.763], [3.838, 7.49, 23.756], [9.083, 5.007, 22.008], [2.287, 7.815, 19.608], [3.831, 0.87, 22.283], [1.718, 2.985, 16.25], [0.349, 6.652, 20.141], [7.032, 8.563, 19.059], [2.07, 1.505, 17.862], [0.34, 7.487, 23.755], [7.353, 0.896, 20.197], [2.083, 5.001, 21.998], [9.082, 8.786, 23.388], [10.094, 9.511, 16.461], [9.741, 6.979, 17.859], [0.333, 9.928, 23.814], [0.314, 5.296, 18.421], [7.531, -0.25, 18.109], [3.423, 4.039, 16.719], [2.08, -0.247, 21.994], [0.33, 0.869, 22.288], [2.081, 3.533, 23.391], [9.371, 9.536, 19.085], [5.584, 7.532, 21.798], [7.2, 9.475, 16.326], [6.814, 0.919, 14.723], [3.321, 1.676, 12.872], [5.313, 6.08, 18.094], [8.227, 8.489, 14.894], [0.499, 4.547, 16.552], [6.821, 7.831, 13.499], [9.319, 4.81, 14.72], [4.002, 5.146, 14.615], [0.037, 0.174, 14.706], [1.108, 7.846, 12.8], [4.061, 8.638, 19.284], [4.028, 9.896, 17.052], [7.339, 4.822, 17.507]]}, "run_times": ["melt and quench of 2 cells with the learned potential PET-MAD, 64 runs (158 atoms): 2,250 to 5,019 s each on 4 vCPUs (AMD EPYC, Intel Xeon).", "r²SCAN relaxation, 125 runs (158 atoms): 89 to 966 s each on 16 vCPUs (AMD EPYC, Intel Xeon).", "HSE06 single point, 4 runs (158 atoms): 521 to 695 s each on 16 vCPUs (AMD EPYC, Intel Xeon)."]}